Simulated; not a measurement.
{"formula": "LaYAg2Bi4", "space_group": "P4mm", "property": "electric field gradients and quadrupole couplings", "method": {"name": "r²SCAN+rVV10", "program": "dft", "known_error": "In our tests on 74 crystals, 83 quadrupole couplings of various elements lay typically 10% from the measured ones, and within 25% four times in five, though small ones can be far off."}, "notes": ["The gradients are for atoms at rest. Vzz is the tensor's principal value of largest size. A coupling is the size of eQVzz/h, for the isotope's tabulated quadrupole moment Q (Stone, IAEA, INDC(NDS)-0833, 2021, and for Bi arXiv:2503.19488). A site's number counts its element's sites in the structure's order. The gradients are calculated with harder PAW data than usual, which can change the gradients at elements other than Bi by about a tenth.", "Spin–orbit coupling is left out, which can move the gradients at and beside Bi. In our tests it moved some heavy elements' by next to nothing, and Bi's in Bi₂Se₃ by over half."], "caution": "Some of these results are doubtful; see the notes after them.", "values": {"sites": {"La": {"Vzz_1e21_V_per_m2": 2.8, "asymmetry": 0.0, "isotope": "139La", "quadrupole_coupling_size_MHz": 13.9, "highest_NQR_line_MHz": 2.99}, "Y": {"Vzz_1e21_V_per_m2": 0.03}, "Ag": {"Vzz_1e21_V_per_m2": 0.41, "asymmetry": 0.55}, "Bi1": {"Vzz_1e21_V_per_m2": 38.7, "asymmetry": 0.0, "Vzz_axis": "along c", "isotope": "209Bi", "quadrupole_coupling_size_MHz": 395, "highest_NQR_line_MHz": 65.9}, "Bi2": {"Vzz_1e21_V_per_m2": 43.7, "asymmetry": 0.0, "Vzz_axis": "along c", "isotope": "209Bi", "quadrupole_coupling_size_MHz": 446, "highest_NQR_line_MHz": 74.4}, "Bi3": {"Vzz_1e21_V_per_m2": -77.2, "asymmetry": 0.01, "Vzz_axis": "along c", "isotope": "209Bi", "quadrupole_coupling_size_MHz": 788, "highest_NQR_line_MHz": 131}}}, "structure": {"cell": {"a": 4.516, "c": 10.585}, "sites": [["La", "1a", 0, 0, 0], ["Y", "1b", 0.5, 0.5, 0.4919], ["Ag", "2c", 0.5, 0, 0.7377], ["Bi", "1a", 0, 0, 0.5589], ["Bi", "1b", 0.5, 0.5, 0.9188], ["Bi", "2c", 0.5, 0, 0.2522]], "relaxed_in": "r²SCAN+rVV10", "starting_structure": "a calculated one from the Open Quantum Materials Database"}, "ground_state": {"method": "r²SCAN+rVV10", "program": "dft", "energy_above_hull_meV_per_atom": 23, "magnetic_order": "none"}, "notes_on_the_results": {"notes": ["By Löwdin's projections, Bi1's p orbital along the axis of Vzz holds 1.21 electrons, and the two across it 1.32 each on average; Bi2's p orbital along the axis of Vzz holds 1.22 electrons, and the two across it 1.29 each on average; Bi3's p orbital along the axis of Vzz holds 1.36 electrons, and the two across it 0.99 each on average. These counts move charge from anions to cations, so they compare only between sites with like neighbours, and to about 0.03 electron. In our tests such counts followed large changes of a gradient, but not always those of about 10%.", "At La, Y and Ag, a coarser mesh of k-points may change the gradient by up to a quarter, or by 0.04 × 10²¹ V/m² where it is small.", "At Y the asymmetry comes out as 0.00. Only Vzz is given as a value, and it shows only that the gradient is near zero, since in a metal so small a one may be mostly the k-mesh's noise.", "The remaining notes are on the crystal's structure and ground state.", "Spin–orbit coupling takes the ground state's density of states at the Fermi level from 0.40 to 0.30 per eV per atom."]}, "run_times": {"this_property": ["r²SCAN+rVV10 single point with electric field gradients, 2 runs (8 atoms, 800 eV cutoff): 48 s (864 k-points) and 86 s (1,960 k-points) on 16 vCPUs (AMD EPYC).", "r²SCAN+rVV10 single point (8 atoms, 384 k-points): 47 s on 4 vCPUs (AMD EPYC).", "Together these used 39 vCPU-minutes."]}}